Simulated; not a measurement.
{"formula": "Zn2TiO4", "space_group": "Imma", "property": "band gap", "method": {"name": "HSE06, without phonons or spin–orbit coupling, but for the values that name the coupling", "program": "dft", "known_error": "In our tests on 25 oxides of early transition metals to which it gave 2 to 4 eV, HSE06 missed the measured gap, mostly an edge of absorption, by 0.4 eV on average, and was usually too wide."}, "notes": ["Coordinates of k are in the reciprocal axes of the conventional cell."], "caution": "The crystal's structure or ground state is in some doubt; see the notes after the results.", "values": {"band_gap_eV": 3.16, "gap_type": "indirect", "valence_top_at": "zone-boundary point k = (0, 0, 1)", "conduction_bottom_at": "Γ", "least_direct_gap_eV": 3.4, "least_direct_gap_at": "zone-boundary point k = (0, 0, 1)", "band_gap_with_spin_orbit_eV": 3.16}, "measured": ["Measured on Zn2TiO4 (cubic inverse spinel, Fd-3m): optical gap 3.44 eV (direct Tauc plot, phase assigned within multiphase powder, diffuse reflectance Tauc plot).", "Measured on Zn2TiO4 (cubic inverse spinel, Fd-3m): optical gap 3.56 eV (direct Tauc plot, phase assigned within multiphase powder, diffuse reflectance Tauc plot)."], "structure": {"cell": {"a": 5.883, "b": 5.96, "c": 8.612}, "sites": [["Zn", "4c", 0.25, 0.25, 0.25], ["Zn", "4e", 0, 0.25, 0.6388], ["Ti", "4a", 0, 0, 0], ["O", "8h", 0, 0.0131, 0.2255], ["O", "8i", 0.2246, 0.25, 0.997]], "relaxed_in": "r²SCAN", "starting_structure": "a calculated one from the Materials Project"}, "ground_state": {"method": "r²SCAN", "program": "dft", "energy_above_hull_meV_per_atom": 31, "band_gap_eV": 1.86, "magnetic_order": "none"}, "notes_on_the_results": {"notes": ["Spin–orbit coupling doesn't change the gap in r²SCAN on this structure, and so is taken not to change HSE06's.", "The remaining notes are on the crystal's structure and ground state.", "Another structure of this formula, a measured one (COD 1544334) in space group P4_322, lies 19 meV per atom below the crystal."]}, "run_times": {"this_property": ["HSE06 single point (14 atoms, 4×4×4 k-mesh): 14 s on 16 vCPUs (AMD EPYC).", "r²SCAN+SOC single point with band energies (14 atoms, 72 k-points, with a search for the band edges over many further k-points): 11 s on 16 vCPUs (AMD EPYC).", "Together these used 6.7 vCPU-minutes.", "Of these, the runs added for a study of the band edges with spin–orbit coupling (methods run: r²SCAN+SOC) used 2.9 vCPU-minutes.", "A calculation may also rest on runs that weren't added for it."]}}